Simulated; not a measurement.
{"formula": "RbSb2Po4", "space_group": "P-1", "property": "point defect", "of": {"defect": "interstitial H"}, "method": {"name": "DD-RSH-CAM supercell at one k-point, with the atoms held where r²SCAN+rVV10 left them after a search in PBEsol, and corrected for its size", "program": "Our DFT code for the hybrid's energies, with VASP 6.6.1 for the search and the defect's orbitals, our DFT code for the band gap and the permittivities, and pydefect 0.10.1 for the correction", "known_error": "Hydrogen's levels were 0.13 eV from measured ones on average in eight semiconductors. Those checks against measurement, and any on this hybrid's levels in the notes, took its energies from VASP, and weren't repeated with our DFT code's, which are used here."}, "notes": ["Charges from +1 to −1 were calculated, in a supercell of 56 atoms whose images lie 13.3 Å apart. There, at one mean-value k-point, away from Γ, VASP relaxed twelve defect structures with PBEsol, and then, with r²SCAN+rVV10, the best at each charge that the defect held. A relaxation stops, often at its first step in the second functional, once it is predicted to gain under 4 meV more in the first or 8 meV in the second, and that gain is counted. One that runs out of steps may have up to 50 meV left. The size correction (after Kumagai and Oba) uses a static permittivity of 23 to 80 by axis.", "Only its likeliest places were calculated, so a lower one may have been missed. Only the nearest neighbours are listed, so longer bonds may be left out.", "The remaining notes are on the crystal's structure and ground state.", "Nearly all the compounds of Po from which the hull is built are copies of like elements' compounds, so a missing competing phase is likelier than usual.", "The ground state's band edges weren't searched for again with spin–orbit coupling, so its gap with that may be too wide. The ground state's two gaps alone don't show whether spin–orbit coupling has inverted the bands.", "Without spin–orbit coupling, the gap in r²SCAN+rVV10 of a compound of Pb, Bi or Po can be far wider than the real one, as it is in PbTe and Bi₂Te₃."], "caution": "Some of these results are doubtful; see the notes after them.", "values": {"host_band_gap_eV": 0.43, "stable_charges": [1, -1], "further_charges_may_be_stable": true, "transition_levels": [{"charges": "+1/-1", "above_valence_band_eV": 0.38, "below_conduction_band_eV": 0.05}]}, "structure": {"cell": {"a": 7.032, "b": 7.656, "c": 10.478, "alpha": 79.26, "beta": 83.03, "gamma": 74.39}, "sites": [["Rb", "2i", 0.1681, 0.1928, 0.0564], ["Sb", "2i", 0.1523, 0.2013, 0.5275], ["Sb", "2i", 0.4591, 0.6063, 0.6516], ["Po", "2i", 0.0883, 0.4925, 0.7103], ["Po", "2i", 0.2341, 0.8636, 0.3738], ["Po", "2i", 0.3374, 0.9441, 0.7648], ["Po", "2i", 0.3815, 0.6213, 0.0971]], "relaxed_in": "r²SCAN+rVV10", "starting_structure": "a guess, made by putting other elements into another crystal's structure, with its cell estimated from like compounds, by learned potentials and a fit to DFT's volumes"}, "ground_state": {"method": "r²SCAN+rVV10", "program": "our DFT code", "energy_above_hull_meV_per_atom": 18, "magnetic_order": "none"}, "notes_on_the_results": {"notes": ["VASP then ran DD-RSH-CAM on three of the defect's structures and on the perfect cell, with the atoms held. Those are the states that were stable in r²SCAN or might become so, and the hybrid hasn't tested any other charge. The valence-band top is the perfect cell's highest level, moved by r²SCAN's step from its k-point to the true top, and the gap of 0.4 eV is DD-RSH-CAM's by our DFT code. These values leave out spin–orbit coupling, which narrows the ground state's gap by 0.06 eV. DD-RSH-CAM's share of exact exchange falls from 100% at short range to 4% at long range, which is the inverse of the crystal's electronic permittivity, and is half way between at 0.4 Å. Our DFT code then ran each of VASP's DD-RSH-CAM supercells again, with its own PAW files, starting from VASP's spins, and sought no other spin. The hybrid's energies and forces, the potentials for its size corrections and the perfect cell's levels are all our DFT code's. VASP's runs give only the shapes and heights of the defect's orbitals, which decide whether a state counts, and the atoms' shares of the spin.", "As the Fermi level rises through the gap, the defect's charge goes from +1 to −1. (+1/−1) lies 0.38 eV above the valence-band top and 0.05 eV below the conduction-band bottom. It takes more than one electron at once, but there the charge 0 lies 0.05 eV higher by a hydrogen-like estimate, so near that a negative U isn't shown.", "Counting from the valence-band top, the study from r²SCAN+rVV10's energies, in HSE06's gap of 0.5 eV, has (+1/−1) at 0.42 eV. That puts (+1/−1) 0.08 eV below HSE06's conduction-band bottom.", "At a charge of +1, it has 1 Po at 1.80 Å. At a charge of −1, it has 2 Sb at 1.85 to 2.14 Å.", "The level (+1/−1) lies so near the conduction-band bottom that the charge −1 may not be stable."]}, "run_times": {"this_property": ["Our DFT code, r²SCAN DFPT permittivity and Born charges with their ground state (14 atoms, 90 k-points, 960-point k-mesh for the field's response in a reduced basis): 50 min on 32 vCPUs (Intel Xeon).", "Our DFT code, RPA@r²SCAN dielectric matrix at one q-point with its ground state (14 atoms, 2 k-points, 2,220 empty bands, 100 eV screening cutoff): 2.0 min on 16 vCPUs (Intel Xeon).", "Our DFT code, DD-RSH-CAM single point (14 atoms, 24 k-points): 3.7 min on 32 vCPUs (Intel Xeon).", "Our DFT code, DD-RSH-CAM's screened stand-in single point with band energies (14 atoms, 24 k-points, bands at 9 k-points): 9.9 min on 32 vCPUs (Intel Xeon).", "Our DFT code, r²SCAN single point (14 atoms, 18 k-points): 34 s on 4 vCPUs (Intel Xeon).", "Our DFT code, r²SCAN single point (14 atoms, 90 k-points): 42 s on 16 vCPUs (Intel Xeon).", "Our DFT code, r²SCAN single point with band energies, 5 runs (14 atoms): from 12 s (40 k-points, bands at 4 k-points) to 89 s (48 k-points, bands at 146 k-points) on 16 vCPUs, summing to 3.1 min.", "Our DFT code, HSE06 single point with band energies (14 atoms, 24 k-points, bands at 9 k-points): 3.3 min on 32 vCPUs (AMD EPYC).", "Our DFT code, r²SCAN DFPT Γ-point phonons, permittivity and Born charges with their ground state (14 atoms, 90 k-points): 1.8 h on 32 vCPUs (Intel Xeon).", "Our DFT code, r²SCAN DFPT Γ-point phonons with their ground state (14 atoms, 315 k-points): 9.4 h on 16 vCPUs (Intel Xeon).", "pydefect, finite-size charge corrections, 16 runs: 2 to 4 s each on 4 vCPUs, summing to 37 s.", "Our DFT code, DD-RSH-CAM single point of a supercell, 4 runs (1 k-point): from 5.8 min (56 atoms) to 22 min (57 atoms, spin-polarised) on 4 vCPUs (Intel Xeon), summing to 41 min.", "Its runs, timed or not, include those on the perfect crystal, and the semilocal search for the defect's structures."]}}